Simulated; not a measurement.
{"formula": "Sr4V2O9", "space_group": "P-3c1", "property": "electronic permittivity and Born charges", "method": {"name": "HSE06 perturbation theory, with the ions held, on the structure from r²SCAN", "program": "dft", "known_error": "In our tests of HSE06 on 19 crystals without moments, the electronic permittivity was typically 2% from the measured one, and at worst 35% too low."}, "notes": ["The indices and the reflectance, at normal incidence, hold well below the gap and above the vibrations, and the polarisability is by Clausius and Mossotti's relation. A single permittivity is a mean over directions, and the single index and the reflectance follow from the mean electronic permittivity. The principal indices are listed lowest first, and the birefringence is their spread.", "Tensors have x along a and y in the plane of a and b, and a Born tensor is that of the atom at its site's listed position, with a row for each direction of the field. An element's sites are numbered in the structure's order.", "The remaining notes are on the crystal's structure and ground state.", "In our tests on thirteen oxides of pentavalent V, the gap in r²SCAN was from 13% narrower than the measured one to 30% wider, and more often wider."], "caution": "Some of these results are doubtful; see the notes after them.", "values": {"electronic_permittivity": 3.98, "refractive_index": 1.99, "principal_refractive_indices": [1.973, 2.004, 2.004], "birefringence": 0.031, "reflectance_below_the_gap": 0.11, "electronic_polarisability_Å3_per_formula_unit": 25.3, "electronic_permittivity_tensor": [[4.02, 0, 0], [0, 4.02, 0], [0, 0, 3.89]], "born_charges_e": [{"site": "Sr1", "mean": 2.97, "tensor": [[2.94, 0.09, 0], [-0.09, 2.94, 0], [0, 0, 3.02]]}, {"site": "Sr2", "mean": 2.49, "tensor": [[2.99, -0.02, 0], [0.02, 2.99, 0], [0, 0, 1.49]]}, {"site": "V", "mean": 5.0, "tensor": [[4.92, 0.06, 0], [-0.06, 4.92, 0], [0, 0, 5.16]]}, {"site": "O1", "mean": -2.27, "tensor": [[-3.02, 0, 0], [0, -1.46, 0.25], [0, 0.19, -2.32]]}, {"site": "O2", "mean": -2.35, "tensor": [[-1.68, 0.72, 0.49], [0.79, -3.31, -0.96], [0.64, -1.21, -2.06]]}]}, "structure": {"cell": {"a": 5.773, "c": 14.731}, "sites": [["Sr", "4d", "1/3", "2/3", 0.035], ["Sr", "4d", "1/3", "2/3", 0.2995], ["V", "4c", 0, 0, 0.1499], ["O", "6f", 0.243, 0, 0.25], ["O", "12g", 0.0472, 0.2957, 0.9062]], "relaxed_in": "r²SCAN", "starting_structure": "a guess, made by putting other elements into a known structure and scaling its cell"}, "ground_state": {"method": "r²SCAN", "program": "dft", "energy_above_hull_meV_per_atom": 233, "magnetic_order": "none"}, "notes_on_the_results": {"notes": ["The structure's stability wasn't tested in HSE06. In r²SCAN a vibration at Γ is imaginary, at 61i cm⁻¹."]}, "run_times": {"this_property": ["HSE06 single point (30 atoms, 9 k-points): 24 s on 16 vCPUs (AMD EPYC).", "HSE06 DFPT permittivity and Born charges with their ground state (30 atoms, 9 k-points): 4.5 min on 16 vCPUs (AMD EPYC).", "Together these used 79 vCPU-minutes."]}}